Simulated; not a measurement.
{"formula": "Cs2HgSeBr6", "space_group": "I4/mmm", "property": "Bader charges", "method": {"name": "r²SCAN+rVV10, with Bader's analysis of the density", "program": "our DFT code", "known_error": "In our tests on over 100 crystals, our DFT code's and VASP's mean charges of an element differed by 0.01 e in the median, and by about 0.3 e at most, in perchlorates, where our DFT code's match a calculation with all the electrons."}, "notes": ["Sites are numbered by element in the order of the structure's list, and are given only where an element's atoms differ by 0.05 e or more.", "A Bader charge is not an oxidation state: in a salt it's usually smaller, and in an alloy it also counts how the atoms share the space.", "Our own script averages the atoms' charges, and gives any maximum of the density on a bond between two like atoms of a non-metal or metalloid to those atoms.", "The values leave out spin–orbit coupling.", "The remaining notes are on the crystal's structure and ground state.", "The gap of a halide in r²SCAN+rVV10 is typically 25 to 35% too narrow, by our tests."], "structure": {"cell": {"a": 7.908, "c": 11.422}, "sites": [["Cs", "4d", 0, 0.5, 0.25], ["Hg", "2a", 0, 0, 0], ["Se", "2b", 0, 0, 0.5], ["Br", "4e", 0, 0, 0.2186], ["Br", "8h", 0.269, 0.269, 0]], "relaxed_in": "r²SCAN+rVV10", "starting_structure": "a calculated one from the Alexandria database"}, "values": {"mean_charges_e": {"Cs": 0.88, "Hg": 0.62, "Se": 0.42, "Br": -0.47}, "charges_of_unlike_sites_e": {"Br1": -0.43, "Br2": -0.49}, "mean_basin_volumes_Å3": {"Cs": 41.8, "Hg": 22.2, "Se": 21.4, "Br": 38.2}}, "ground_state": {"method": "r²SCAN+rVV10", "program": "our DFT code", "energy_above_hull_meV_per_atom": 41, "magnetic_order": "none"}, "run_times": {"this_property": ["Our DFT code, r²SCAN+rVV10 single point with Bader charges (10 atoms, 5×5×5 k-mesh): 34 s on 4 vCPUs (Intel Xeon)."]}}